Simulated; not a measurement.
{"formula": "Fr2NaNiF6", "space_group": "I4/mmm", "property": "band gap", "method": {"name": "HSE06, without phonons or spin–orbit coupling, but for the values that name the coupling", "program": "dft", "known_error": "In our tests on 44 magnetic insulators of 3d metals, HSE06 missed the measured gap, mostly an edge of absorption, by 0.7 eV on average, and was usually too wide."}, "notes": ["The least direct gap is taken within one spin.", "Excitations within a partly filled d shell can absorb light far below this gap.", "That is with the moments along c, and is only an estimate, since a magnet's band edges may be other states in the two methods.", "Coordinates of k are in the reciprocal axes of the conventional cell.", "The remaining notes are on the crystal's structure and ground state.", "Nearly all the compounds of Fr from which the hull is built are copies of like elements' compounds, so a missing competing phase is likelier than usual.", "r²SCAN+U can choose the wrong magnetic order, or give one to a crystal that really has none.", "With a U, an order of the d orbitals can distort a crystal far more than it really does."], "caution": "The crystal's structure or ground state is in some doubt; see the notes after the results.", "values": {"band_gap_eV": 3.13, "gap_type": "indirect", "valence_top_at": "Γ", "conduction_bottom_at": "zone-boundary point k = (0.5, 0.5, 0.5)", "least_direct_gap_eV": 3.2, "least_direct_gap_at": "zone-boundary point k = (0.5, 0.5, 0.5)", "band_gap_with_spin_orbit_eV": 3.02, "sizes_of_the_largest_moments_within_atomic_spheres_μB": {"Ni": 0.86}}, "structure": {"cell": {"a": 6.263, "c": 8.736}, "sites": [["Fr", "4d", 0, 0.5, 0.25], ["Na", "2a", 0, 0, 0], ["Ni", "2b", 0, 0, 0.5], ["F", "4e", 0, 0, 0.2647], ["F", "8h", 0.2929, 0.2929, 0]], "relaxed_in": "r²SCAN+U (U = 2.4 eV on Ni)", "starting_structure": "a guess, made by putting other elements into another crystal's structure, with its cell estimated from like compounds, by learned potentials and a fit to DFT's volumes"}, "ground_state": {"method": "r²SCAN+U", "program": "dft", "energy_above_hull_meV_per_atom": 21, "band_gap_eV": 1.27, "band_gap_with_spin_orbit_eV": 1.16, "magnetic_order": "ferromagnetic", "kind_of_order_is_decided_in_this_method": false}, "notes_on_the_results": {"notes": ["Both edges belong to the majority spin.", "The gap with spin–orbit coupling is HSE06's, less the 0.11 eV that the coupling takes from the gap in r²SCAN+U on this structure.", "The remaining notes are on the crystal's structure and ground state.", "The crystal's relaxation began in space group Fm-3m with 10 atoms in the primitive cell, and didn't keep that symmetry.", "The magnetic order is undecided, since the lowest states are too close to rank with confidence.", "The gap depends on the order: in r²SCAN+U and on the same k-points, another state, with opposed spins and no net moment, has a gap that is 0.08 eV wider."]}, "run_times": {"this_property": ["HSE06 single point with band energies (10 atoms, 75 k-points, bands at 4 k-points, spin-polarised): 41 s on 16 vCPUs (Intel Xeon)."]}}